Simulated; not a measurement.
{"formula": "BiSnSbO6", "space_group": "P312", "property": "self-trapping of a carrier as a small polaron", "of": {"carrier": "hole"}, "method": {"name": "r²SCAN supercell at one k-point, searched from several distortions in PBEsol, with the carrier's self-interaction avoided by taking its energy from an orbital of the distorted, neutral cell and its forces from a run with a twentieth of it, and corrected for the cell's size", "program": "VASP 6.6.1, with our DFT code for the permittivities, and pydefect 0.10.1 for the correction", "known_error": "In 34 cases in oxides and halides, of which only three were free holes, it agreed with measurement on whether a carrier traps itself."}, "notes": ["A starting distortion around a single atom was calculated for O and Bi, and for no other element.", "The values leave out spin–orbit coupling.", "The remaining notes are on the crystal's structure and ground state.", "With spin–orbit coupling a gap in r²SCAN is usually too narrow, so it needn't be nearer the real one than the gap without."], "caution": "Some of these results are doubtful; see the notes after them.", "values": {"trapping_energy_eV": 0.0}, "structure": {"cell": {"a": 5.357, "c": 4.965}, "sites": [["Bi", "1a", 0, 0, 0], ["Sn", "1d", "1/3", "2/3", 0.5], ["Sb", "1f", "2/3", "1/3", 0.5], ["O", "6l", 0.3697, 0.01, 0.2791]], "relaxed_in": "r²SCAN", "starting_structure": "a calculated one, made by putting other elements into a structure from the Materials Project or the Crystallography Open Database and relaxing it with the learned potential PET-OMat"}, "ground_state": {"method": "r²SCAN", "program": "our DFT code", "energy_above_hull_meV_per_atom": 30, "magnetic_order": "none"}, "notes_on_the_results": {"notes": ["The supercell has 72 atoms, and its images lie 9.9 Å apart. In that cell, at one mean-value k-point, away from Γ, VASP relaxed four starting distortions with PBEsol, and then with r²SCAN the two lowest that stayed localised and the likeliest that didn't. In r²SCAN, at that k-point, the undistorted cell's highest filled orbital is 76% on O and 19% on Bi, counting only what lies within spheres about the atoms.", "No self-trapped hole was found. Held on a single O (one with 1 Bi, 1 Sb and 1 Sn neighbours), it costs 0.33 eV more than a free hole at the valence-band top, and is on the verge of spreading out. So the trapping energy is given as 0. A large polaron, wider than the cell, isn't ruled out.", "Another form of this crystal is 1 meV per atom lower, so this one may be unstable to a distortion that this supercell can't hold.", "The remaining notes are on the crystal's structure and ground state.", "Without spin–orbit coupling, a wide gap in r²SCAN of an oxide of Bi is typically within about 10% of the measured edge of absorption."]}, "run_times": {"this_property": ["Our DFT code, r²SCAN single point (9 atoms, 96 k-points): 7 s on 4 vCPUs (AMD EPYC).", "Our DFT code, r²SCAN DFPT Γ-point phonons, permittivity and Born charges with their ground state (9 atoms, 96 k-points, further k-points of its own for the field's response): 39 s on 16 vCPUs (Intel Xeon).", "pydefect, finite-size charge corrections, 4 runs: 2 to 6 s each on 4 vCPUs (AMD EPYC), summing to 17 s."]}}